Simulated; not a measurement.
{"formula": "Li5US5", "space_group": "C2/m", "property": "electric field gradients and quadrupole couplings", "method": {"name": "r²SCAN", "program": "dft", "known_error": "In our tests on 74 crystals, none a known magnet or with a U, 83 quadrupole couplings lay typically 10% from the measured ones, but small ones can be far off, and in four salts with nearly degenerate d orbitals Fe's Mössbauer splittings were mostly 1.6 to 3 times too large."}, "notes": ["The gradients are for atoms at rest. Vzz is the tensor's principal value of largest size. A coupling is the size of eQVzz/h, for the isotope's tabulated quadrupole moment Q (Stone, IAEA, INDC(NDS)-0833, 2021). A site's number counts its element's sites in the structure's order.", "Spin–orbit coupling is left out, which can move the gradients at and beside U. In our tests it moved some heavy elements' by next to nothing, and Bi's in Bi₂Se₃ by over half.", "The gradients are those of the magnetic state, whose order, uneven filling of the orbitals or slight distortion can give a site a gradient or an asymmetry that the structure's symmetry forbids. Where it makes a site's atoms differ, the largest is given. An NQR line leaves out the hyperfine field of that order, which would split it.", "The remaining notes are on the crystal's structure and ground state.", "A partly filled 5f shell has several states in r²SCAN, and a calculation can end in one that is up to 0.1 eV per atom above the lowest, with another gap and another ranking of the magnetic orders.", "The ground state's moments on uranium are the spins alone, without the orbital moments that spin–orbit coupling brings. The real moments on uranium, and their order, may be quite different, or they may vanish.", "r²SCAN puts the filled 5f levels of uranium too high and the empty ones too low, so the real gap may be much wider than r²SCAN's.", "With spin–orbit coupling a gap in r²SCAN is usually too narrow, so it needn't be nearer the real one than the gap without.", "r²SCAN can choose the wrong magnetic order, or give one to a crystal that really has none."], "values": {"sites": {"Li1": {"Vzz_1e21_V_per_m2": 0.27, "asymmetry": 0.64, "Vzz_axis": "along b", "isotope": "7Li", "quadrupole_coupling_size_MHz": 0.259, "highest_NQR_line_MHz": 0.138}, "Li2": {"Vzz_1e21_V_per_m2": 0.063, "asymmetry": 0.5, "Vzz_axis": "towards a neighbouring S", "isotope": "7Li", "quadrupole_coupling_size_MHz": 0.061, "highest_NQR_line_MHz": 0.032}, "Li3": {"Vzz_1e21_V_per_m2": 0.043, "asymmetry": 0.09, "Vzz_axis": "towards a neighbouring S", "isotope": "7Li", "quadrupole_coupling_size_MHz": 0.042, "highest_NQR_line_MHz": 0.021}, "U": {"Vzz_1e21_V_per_m2": null}, "S1": {"Vzz_1e21_V_per_m2": 0.47, "asymmetry": 0.42, "isotope": "33S", "quadrupole_coupling_size_MHz": 0.785, "highest_NQR_line_MHz": 0.404}, "S2": {"Vzz_1e21_V_per_m2": 1.68, "asymmetry": 0.32, "isotope": "33S", "quadrupole_coupling_size_MHz": 2.83, "highest_NQR_line_MHz": 1.44}, "S3": {"Vzz_1e21_V_per_m2": -1.21, "asymmetry": 0.61, "isotope": "33S", "quadrupole_coupling_size_MHz": 2.02, "highest_NQR_line_MHz": 1.07}}}, "structure": {"cell": {"a": 12.111, "b": 5.259, "c": 7.362, "beta": 109.87}, "sites": [["Li", "2a", 0, 0, 0], ["Li", "4i", 0.3054, 0, 0.177], ["Li", "4i", 0.3099, 0, 0.6334], ["U", "2c", 0, 0, 0.5], ["S", "2d", 0, 0.5, 0.5], ["S", "4i", 0.1503, 0, 0.3191], ["S", "4i", 0.1683, 0, 0.8279]], "relaxed_in": "r²SCAN", "starting_structure": "a calculated one from the Alexandria database"}, "ground_state": {"method": "r²SCAN", "program": "dft", "energy_above_hull_meV_per_atom": 29, "magnetic_order": "antiferromagnetic"}, "notes_on_the_results": {"notes": ["In 10²¹ V/m², Vzz comes out as +15.3 (asymmetry 0.17) at U. That isn't given as a value, since the f shell may be partly filled, and this calculation can't be relied on for which of its orbitals are filled."]}, "run_times": {"this_property": ["r²SCAN single point with electric field gradients (22 atoms, 120 k-points, spin-polarised): 44 s on 16 vCPUs (Intel Xeon)."]}}